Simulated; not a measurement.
{"formula": "V4WRu5", "space_group": "P4/mmm", "property": "orbital make-up of the electronic states", "method": {"name": "r²SCAN, with Löwdin's projections of the states", "program": "our DFT code", "known_error": "In our tests on 61 crystals, our DFT code and VASP agreed within 0.05 eV on a centre and 1 point on a share nine times in ten, but another choice of orbitals often changes a share by 10 to 60% of itself, and typically moves a centre by 0.1 eV, or by 0.3 for an early metal's d and 0.7 for a metal's p."}, "notes": ["Our DFT code projects the states on free atoms' orbitals, made orthogonal by Löwdin's method, and our own script averages over energy, so counts and shares are approximate.", "A shell's centre is the mean energy of the middle 80% of its filled states, over all its element's atoms, and its marks are the means around their 10% and 90% points. Its count includes its share of the bonds, so a formally empty shell has one too.", "Energies are from the Fermi level, and states are counted down to −12 eV, or −17 for V 3d and W 5d. A shell may have gaps between its marks, so its centre is a mean and needn't be a level. Weight in a distant band can pull a mark far out, and the centre too.", "Densities of states are of both spins, and are converged to about 5%, except beside narrow peaks and in dips. Those at the Fermi level are averaged over about 0.1 eV, so beside a steep edge they take in its tail.", "The rest of the states lies in shells that aren't named, such as most elements' outer s, or in no orbital, as between the atoms. Most metals' empty p shells aren't projected on, so their neighbours' counts and shares take in part of that weight.", "These states are calculated without spin–orbit coupling, which would split W 5d.", "The remaining notes are on the crystal's structure and ground state.", "r²SCAN can give a metal moments that are too large, or that the real one lacks, and can choose the wrong order."], "caution": "The crystal's structure or ground state is in some doubt; see the notes after the results.", "structure": {"cell": {"a": 2.934, "c": 15.884}, "sites": [["V", "2g", 0, 0, 0.2082], ["V", "2g", 0, 0, 0.4032], ["W", "1a", 0, 0, 0], ["Ru", "1d", 0.5, 0.5, 0.5], ["Ru", "2h", 0.5, 0.5, 0.1189], ["Ru", "2h", 0.5, 0.5, 0.3072]], "relaxed_in": "r²SCAN", "starting_structure": "a calculated one from the Alexandria database"}, "values": {"filled_shells": {"V 3d": {"electrons_per_atom": 3.8, "centre_eV": -2.87, "lower_mark_eV": -5.1, "upper_mark_eV": -0.4}, "W 5d": {"electrons_per_atom": 4.8, "centre_eV": -2.9, "lower_mark_eV": -5.3, "upper_mark_eV": -0.6}, "Ru 4d": {"electrons_per_atom": 7.3, "centre_eV": -3.54, "lower_mark_eV": -5.3, "upper_mark_eV": -1.5}}, "states_at_the_fermi_level_per_eV_per_atom": 0.99, "mean_states_per_eV_per_atom_in_ranges_from_the_fermi_level": {"−1.5 to 0 eV": 0.6, "−0.3 to 0 eV": 0.84, "0 to 0.3 eV": 1.12, "0 to 1.5 eV": 1.68}, "shares_at_the_fermi_level_percent": {"V 3d": 58, "Ru 4d": 31, "W 5d": 6, "the rest": 5}, "states_at_the_fermi_level_per_eV_per_atom_of_its_element": {"V 3d": 1.43, "W 5d": 0.58, "Ru 4d": 0.62}}, "ground_state": {"method": "r²SCAN", "program": "our DFT code", "energy_above_hull_meV_per_atom": 68, "magnetic_order": "ferromagnetic", "kind_of_order_is_decided_in_this_method": false}, "notes_on_the_results": {"notes": ["Within 1.5 eV of the Fermi level the density of states, per eV and atom and averaged over about 0.1 eV, is highest (2.16) at +0.95 eV. Within 1.5 eV of the Fermi level it is lowest (0.43) at −0.95 eV.", "The remaining notes are on the crystal's structure and ground state.", "The magnetic order is undecided, since the lowest states are too close to rank with confidence."]}, "run_times": {"this_property": ["Our DFT code, r²SCAN single point with density of states (10 atoms, 432 k-points, 2,420-point k-mesh for the density of states, spin-polarised): 44 s on 16 vCPUs (Intel Xeon)."]}}